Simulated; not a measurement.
{"formula": "Ba2CuO2I", "space_group": "P2_1/m", "property": "Bader charges", "method": {"name": "r²SCAN+rVV10, with Bader's analysis of the density", "program": "our DFT code", "known_error": "In our tests on over 100 crystals, our DFT code's and VASP's mean charges of an element differed by 0.01 e in the median, and by about 0.3 e at most, in perchlorates, where our DFT code's match a calculation with all the electrons."}, "notes": ["A Bader charge is not an oxidation state: in a salt it's usually smaller, and in an alloy it also counts how the atoms share the space.", "Our own script averages the atoms' charges, and gives any maximum of the density on a bond between two like atoms of a non-metal or metalloid to those atoms.", "The values leave out spin–orbit coupling.", "The remaining notes are on the crystal's structure and ground state.", "r²SCAN binds monovalent Cu in oxides too weakly against divalent Cu and the metal, by about 0.1 eV for each Cu atom in our test against measurement. So it makes Cu₂O unstable against CuO and Cu, though the real one is stable.", "r²SCAN+rVV10 puts Cu's and Ag's filled d levels too high, so such a compound's gap is typically 0.8 to 1.5 eV too narrow, and can close."], "values": {"mean_charges_e": {"Ba": 1.51, "Cu": 0.44, "O": -1.33, "I": -0.79}, "mean_basin_volumes_Å3": {"Ba": 28.0, "Cu": 22.9, "O": 17.2, "I": 54.0}}, "structure": {"cell": {"a": 10.955, "b": 4.388, "c": 13.924, "beta": 91.61}, "sites": [["Ba", "2e", 0.0825, 0.25, 0.4045], ["Ba", "2e", 0.202, 0.25, 0.8951], ["Ba", "2e", 0.5922, 0.25, 0.3214], ["Ba", "2e", 0.6685, 0.25, 0.8555], ["Cu", "2e", 0.1665, 0.25, 0.6538], ["Cu", "2e", 0.5668, 0.25, 0.0914], ["O", "2e", 0.0309, 0.25, 0.5811], ["O", "2e", 0.3019, 0.25, 0.7288], ["O", "2e", 0.4439, 0.25, 0.1738], ["O", "2e", 0.7109, 0.25, 0.0334], ["I", "2e", 0.0639, 0.25, 0.1428], ["I", "2e", 0.6505, 0.25, 0.5868]], "relaxed_in": "r²SCAN+rVV10", "starting_structure": "a measured one from the Crystallography Open Database"}, "ground_state": {"method": "r²SCAN+rVV10", "program": "our DFT code", "energy_above_hull_meV_per_atom": 8, "magnetic_order": "none"}, "run_times": {"this_property": ["Our DFT code, r²SCAN+rVV10 single point with Bader charges (24 atoms, 72 k-points): 35 s on 16 vCPUs (AMD EPYC)."]}}